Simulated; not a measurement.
{"material": "amorphous Ti₀.₉Sc₀.₁O₁.₉₅ on 4H-SiC", "family": "amorphous insulators on GaN and silicon carbide", "design": {"channel": "4H-SiC", "host": "Ti", "guest": "Sc", "share": 0.1, "nitrogen": 0}, "what": "one periodic stack of amorphous Ti₀.₉Sc₀.₁O₁.₉₅ and 4H-SiC(0001), with two interfaces", "formula": "Sc4Ti31C120H24O80Si120", "method": "Quenched from the melt with the learned potential PET-MAD, and partly relaxed in r²SCAN with the channel's inner planes held. The barriers use this stack's line-up, HSE06 edges for the channel, and dielectric-dependent PBE0 edges for the vibrating glass. The channel is two mirrored halves, whose backs are capped with hydrogen and face each other across a gap.", "check_against_measurements": {"summary": "Barriers for holes were compared with 18 photoemission values from three groups, mostly of simple oxides on GaN. A change of insulator within one group's values was 0.63 eV off, against 1.03 eV for predicting no change, but among the metal oxides alone it was hardly better than predicting no change. Barriers for electrons failed the same check (1.6 eV off, no better than no change), and oxynitrides, the interface's own dipole and the other properties are unchecked.", "properties": {"barrier for holes": {"bar": "missed, with an error in a change of 0.63 eV, where 0.5 was allowed and predicting no change gives 1.03", "least_change_taken_as_resolved": "0.65 eV"}}, "failed": {"barrier for electrons": "an error in a change of 1.63 eV, against a bar of 0.50 and 1.60 for predicting no change"}}, "known_limit": "Against 12 measured cases on GaN and SiC, ten of this method's conduction edges were within about 0.8 eV, as often high as low. MgO's was about 3 eV too low, and that of an oxide of Al and Ti 1.5 eV too high. So a change in the barrier for electrons between insulators was no better than predicting none.", "caveats": ["By our own rule, a cell is partly crystallised if its cations' strongest Bragg peak is over half a perfect crystal's. Glassy ones have 0.15 to 0.4 of it, and some lie between.", "The hybrid's gaps of these glasses can miss those of real films by about 2 eV either way. Silica's is 9.9 eV against a measured 8.9 (Afanas'ev and Stesmans, 2000), and MgO's barriers on GaN are 2.3 eV for holes and 0.1 for electrons, against a measured 1.2 and 2.8 (Supardan and colleagues, 2019)."], "quench_ps": 13.8, "partly_crystallised": false, "strongest_bragg_peak_of_the_cations": 0.277, "barriers_ev": {"electrons": -0.499, "holes": 2.13}, "r2scan_gap_at_one_k_point_ev": 1.564, "largest_force_left_ev_angstrom": 0.058, "structure_from_learned_potential": {"lattice_angstrom": [[9.228, 5.328, 0.0], [-9.228, 5.328, 0.0], [0.0, 0.0, 44.66]], "sites_fractional": [["Si", 0.9998, 0.5048, 0.6152], ["Si", 0.1608, 0.8339, 0.6141], ["Si", 0.9971, 0.0025, 0.6137], ["Si", 0.1656, 0.3347, 0.6131], ["Si", 0.3317, 0.6696, 0.6134], ["Si", 0.3329, 0.171, 0.6128], ["Si", 0.5005, 0.5037, 0.6124], ["Si", 0.6652, 0.8404, 0.6142], ["Si", 0.499, 0.0071, 0.6142], ["Si", 0.6651, 0.3385, 0.6139], ["Si", 0.8327, 0.6713, 0.6136], ["Si", 0.8269, 0.1656, 0.6154], ["C", 0.1653, 0.6688, 0.5998], ["C", 0.3298, 0.0009, 0.6002], ["C", 0.1651, 0.1687, 0.5996], ["C", 0.333, 0.5028, 0.5991], ["C", 0.4979, 0.8381, 0.6002], ["C", 0.4998, 0.3376, 0.5986], ["C", 0.6663, 0.672, 0.5999], ["C", 0.8312, 0.0036, 0.5992], ["C", 0.6655, 0.1718, 0.5996], ["C", 0.8332, 0.5039, 0.6002], ["C", 0.9974, 0.8356, 0.5991], ["C", 0.9967, 0.3348, 0.6016], ["Si", 0.1662, 0.6669, 0.5575], ["Si", 0.3326, 0.9998, 0.5576], ["Si", 0.1662, 0.1668, 0.5573], ["Si", 0.3333, 0.5003, 0.5571], ["Si", 0.4998, 0.8344, 0.5576], ["Si", 0.5001, 0.334, 0.5569], ["Si", 0.6669, 0.6679, 0.5574], ["Si", 0.8328, 0.0007, 0.5575], ["Si", 0.6666, 0.1675, 0.5576], ["Si", 0.8335, 0.5006, 0.5577], ["Si", 0.9994, 0.8335, 0.5573], ["Si", 0.9988, 0.3333, 0.5581], ["C", 0.1667, 0.5, 0.5433], ["C", 0.3333, 0.8333, 0.5433], ["C", 0.1667, 1.0, 0.5433], ["C", 0.3333, 0.3333, 0.5433], ["C", 0.5, 0.6667, 0.5433], ["C", 0.5, 0.1667, 0.5433], ["C", 0.6667, 0.5, 0.5433], ["C", 0.8333, 0.8333, 0.5433], ["C", 0.6667, 1.0, 0.5433], ["C", 0.8333, 0.3333, 0.5433], ["C", 0.0, 0.6667, 0.5433], ["C", 0.0, 0.1667, 0.5433], ["Si", 0.1667, 0.5, 0.5009], ["Si", 0.3333, 0.8333, 0.5009], ["Si", 0.1667, 1.0, 0.5009], ["Si", 0.3333, 0.3333, 0.5009], ["Si", 0.5, 0.6667, 0.5009], ["Si", 0.5, 0.1667, 0.5009], ["Si", 0.6667, 0.5, 0.5009], ["Si", 0.8333, 0.8333, 0.5009], ["Si", 0.6667, 1.0, 0.5009], ["Si", 0.8333, 0.3333, 0.5009], ["Si", 0.0, 0.6667, 0.5009], ["Si", 0.0, 0.1667, 0.5009], ["C", 0.1667, 0.6667, 0.4867], ["C", 0.3333, 0.0, 0.4867], ["C", 0.1667, 0.1667, 0.4867], ["C", 0.3333, 0.5, 0.4867], ["C", 0.5, 0.8333, 0.4867], ["C", 0.5, 0.3333, 0.4867], ["C", 0.6667, 0.6667, 0.4867], ["C", 0.8333, 0.0, 0.4867], ["C", 0.6667, 0.1667, 0.4867], ["C", 0.8333, 0.5, 0.4867], ["C", 0.0, 0.8333, 0.4867], ["C", 0.0, 0.3333, 0.4867], ["Si", 0.1667, 0.6667, 0.4445], ["Si", 0.3333, 0.0, 0.4445], ["Si", 0.1667, 0.1667, 0.4445], ["Si", 0.3333, 0.5, 0.4445], ["Si", 0.5, 0.8333, 0.4445], ["Si", 0.5, 0.3333, 0.4445], ["Si", 0.6667, 0.6667, 0.4445], ["Si", 0.8333, 0.0, 0.4445], ["Si", 0.6667, 0.1667, 0.4445], ["Si", 0.8333, 0.5, 0.4445], ["Si", 0.0, 0.8333, 0.4445], ["Si", 0.0, 0.3333, 0.4445], ["C", 1.0, 0.5, 0.4305], ["C", 0.1667, 0.8333, 0.4305], ["C", 0.0, 0.0, 0.4305], ["C", 0.1667, 0.3333, 0.4305], ["C", 0.3333, 0.6667, 0.4305], ["C", 0.3333, 0.1667, 0.4305], ["C", 0.5, 0.5, 0.4305], ["C", 0.6667, 0.8333, 0.4305], ["C", 0.5, 1.0, 0.4305], ["C", 0.6667, 0.3333, 0.4305], ["C", 0.8333, 0.6667, 0.4305], ["C", 0.8333, 0.1667, 0.4305], ["Si", 1.0, 0.5, 0.3881], ["Si", 0.1667, 0.8333, 0.3881], ["Si", 0.0, 0.0, 0.3881], ["Si", 0.1667, 0.3333, 0.3881], ["Si", 0.3333, 0.6667, 0.3881], ["Si", 0.3333, 0.1667, 0.3881], ["Si", 0.5, 0.5, 0.3881], ["Si", 0.6667, 0.8333, 0.3881], ["Si", 0.5, 1.0, 0.3881], ["Si", 0.6667, 0.3333, 0.3881], ["Si", 0.8333, 0.6667, 0.3881], ["Si", 0.8333, 0.1667, 0.3881], ["C", 0.1667, 0.6667, 0.374], ["C", 0.3333, 0.0, 0.374], ["C", 0.1667, 0.1667, 0.374], ["C", 0.3333, 0.5, 0.374], ["C", 0.5, 0.8333, 0.374], ["C", 0.5, 0.3333, 0.374], ["C", 0.6667, 0.6667, 0.374], ["C", 0.8333, 0.0, 0.374], ["C", 0.6667, 0.1667, 0.374], ["C", 0.8333, 0.5, 0.374], ["C", 0.0, 0.8333, 0.374], ["C", 0.0, 0.3333, 0.374], ["H", 0.1667, 0.6667, 0.35], ["H", 0.3333, 0.0, 0.35], ["H", 0.1667, 0.1667, 0.35], ["H", 0.3333, 0.5, 0.35], ["H", 0.5, 0.8333, 0.35], ["H", 0.5, 0.3333, 0.35], ["H", 0.6667, 0.6667, 0.35], ["H", 0.8333, 0.0, 0.35], ["H", 0.6667, 0.1667, 0.35], ["H", 0.8333, 0.5, 0.35], ["H", 0.0, 0.8333, 0.35], ["H", 0.0, 0.3333, 0.35], ["Si", 0.0005, 0.5006, 0.9987], ["Si", 0.1699, 0.8402, 0.0002], ["Si", 0.0016, 0.0023, 0.0019], ["Si", 0.1673, 0.3365, 0.0014], ["Si", 0.3358, 0.6693, 0.9995], ["Si", 0.3369, 0.1707, 0.0002], ["Si", 0.4987, 0.501, 0.0008], ["Si", 0.6715, 0.8402, 0.999], ["Si", 0.4999, 0.0055, 0.9992], ["Si", 0.6678, 0.3427, 0.9993], ["Si", 0.8402, 0.6731, 0.9996], ["Si", 0.8369, 0.1696, 0.9994], ["C", 0.1683, 0.6701, 0.0127], ["C", 0.3353, 0.0041, 0.0148], ["C", 0.1691, 0.1697, 0.014], ["C", 0.3343, 0.5032, 0.0149], ["C", 0.5026, 0.8379, 0.0127], ["C", 0.5008, 0.3367, 0.0148], ["C", 0.6688, 0.67, 0.0125], ["C", 0.8353, 0.0038, 0.0147], ["C", 0.6694, 0.1726, 0.0123], ["C", 0.8362, 0.5048, 0.0137], ["C", 0.0031, 0.8373, 0.0151], ["C", 0.0007, 0.3352, 0.0144], ["Si", 0.1668, 0.6671, 0.0557], ["Si", 0.3337, 0.0006, 0.0565], ["Si", 0.1672, 0.1671, 0.0565], ["Si", 0.3334, 0.5006, 0.0567], ["Si", 0.5004, 0.8342, 0.0557], ["Si", 0.5001, 0.3337, 0.0566], ["Si", 0.6672, 0.6673, 0.0558], ["Si", 0.8334, 0.0007, 0.0566], ["Si", 0.6672, 0.1679, 0.0556], ["Si", 0.8339, 0.5008, 0.056], ["Si", 0.0005, 0.8337, 0.0568], ["Si", 0.9998, 0.3335, 0.0564], ["C", 0.1667, 0.5, 0.0704], ["C", 0.3333, 0.8333, 0.0704], ["C", 0.1667, 1.0, 0.0704], ["C", 0.3333, 0.3333, 0.0704], ["C", 0.5, 0.6667, 0.0704], ["C", 0.5, 0.1667, 0.0704], ["C", 0.6667, 0.5, 0.0704], ["C", 0.8333, 0.8333, 0.0704], ["C", 0.6667, 1.0, 0.0704], ["C", 0.8333, 0.3333, 0.0704], ["C", 0.0, 0.6667, 0.0704], ["C", 0.0, 0.1667, 0.0704], ["Si", 0.1667, 0.5, 0.1128], ["Si", 0.3333, 0.8333, 0.1128], ["Si", 0.1667, 1.0, 0.1128], ["Si", 0.3333, 0.3333, 0.1128], ["Si", 0.5, 0.6667, 0.1128], ["Si", 0.5, 0.1667, 0.1128], ["Si", 0.6667, 0.5, 0.1128], ["Si", 0.8333, 0.8333, 0.1128], ["Si", 0.6667, 1.0, 0.1128], ["Si", 0.8333, 0.3333, 0.1128], ["Si", 0.0, 0.6667, 0.1128], ["Si", 0.0, 0.1667, 0.1128], ["C", 0.1667, 0.6667, 0.1269], ["C", 0.3333, 0.0, 0.1269], ["C", 0.1667, 0.1667, 0.1269], ["C", 0.3333, 0.5, 0.1269], ["C", 0.5, 0.8333, 0.1269], ["C", 0.5, 0.3333, 0.1269], ["C", 0.6667, 0.6667, 0.1269], ["C", 0.8333, 0.0, 0.1269], ["C", 0.6667, 0.1667, 0.1269], ["C", 0.8333, 0.5, 0.1269], ["C", 0.0, 0.8333, 0.1269], ["C", 0.0, 0.3333, 0.1269], ["Si", 0.1667, 0.6667, 0.1691], ["Si", 0.3333, 0.0, 0.1691], ["Si", 0.1667, 0.1667, 0.1691], ["Si", 0.3333, 0.5, 0.1691], ["Si", 0.5, 0.8333, 0.1691], ["Si", 0.5, 0.3333, 0.1691], ["Si", 0.6667, 0.6667, 0.1691], ["Si", 0.8333, 0.0, 0.1691], ["Si", 0.6667, 0.1667, 0.1691], ["Si", 0.8333, 0.5, 0.1691], ["Si", 0.0, 0.8333, 0.1691], ["Si", 0.0, 0.3333, 0.1691], ["C", 1.0, 0.5, 0.1831], ["C", 0.1667, 0.8333, 0.1831], ["C", 0.0, 0.0, 0.1831], ["C", 0.1667, 0.3333, 0.1831], ["C", 0.3333, 0.6667, 0.1831], ["C", 0.3333, 0.1667, 0.1831], ["C", 0.5, 0.5, 0.1831], ["C", 0.6667, 0.8333, 0.1831], ["C", 0.5, 1.0, 0.1831], ["C", 0.6667, 0.3333, 0.1831], ["C", 0.8333, 0.6667, 0.1831], ["C", 0.8333, 0.1667, 0.1831], ["Si", 1.0, 0.5, 0.2255], ["Si", 0.1667, 0.8333, 0.2255], ["Si", 0.0, 0.0, 0.2255], ["Si", 0.1667, 0.3333, 0.2255], ["Si", 0.3333, 0.6667, 0.2255], ["Si", 0.3333, 0.1667, 0.2255], ["Si", 0.5, 0.5, 0.2255], ["Si", 0.6667, 0.8333, 0.2255], ["Si", 0.5, 1.0, 0.2255], ["Si", 0.6667, 0.3333, 0.2255], ["Si", 0.8333, 0.6667, 0.2255], ["Si", 0.8333, 0.1667, 0.2255], ["C", 0.1667, 0.6667, 0.2396], ["C", 0.3333, 0.0, 0.2396], ["C", 0.1667, 0.1667, 0.2396], ["C", 0.3333, 0.5, 0.2396], ["C", 0.5, 0.8333, 0.2396], ["C", 0.5, 0.3333, 0.2396], ["C", 0.6667, 0.6667, 0.2396], ["C", 0.8333, 0.0, 0.2396], ["C", 0.6667, 0.1667, 0.2396], ["C", 0.8333, 0.5, 0.2396], ["C", 0.0, 0.8333, 0.2396], ["C", 0.0, 0.3333, 0.2396], ["H", 0.1667, 0.6667, 0.2636], ["H", 0.3333, 0.0, 0.2636], ["H", 0.1667, 0.1667, 0.2636], ["H", 0.3333, 0.5, 0.2636], ["H", 0.5, 0.8333, 0.2636], ["H", 0.5, 0.3333, 0.2636], ["H", 0.6667, 0.6667, 0.2636], ["H", 0.8333, 0.0, 0.2636], ["H", 0.6667, 0.1667, 0.2636], ["H", 0.8333, 0.5, 0.2636], ["H", 0.0, 0.8333, 0.2636], ["H", 0.0, 0.3333, 0.2636], ["O", 0.6736, 0.6633, 0.7025], ["O", 0.7456, 0.6714, 0.7627], ["Ti", 0.0584, 0.5716, 0.7898], ["O", 0.4788, 0.488, 0.9638], ["O", 0.2815, 0.7839, 0.8622], ["Ti", 0.3081, 0.4926, 0.9419], ["O", 0.1722, 0.344, 0.9644], ["Ti", 0.3634, 0.5242, 0.7943], ["O", 0.3263, 0.406, 0.8288], ["O", 0.8305, 0.222, 0.7469], ["O", 0.6192, 0.9053, 0.7695], ["O", 0.9078, 0.983, 0.7584], ["O", 0.4402, 0.2577, 0.7983], ["O", 0.654, 0.3484, 0.6504], ["Ti", 0.6627, 0.5161, 0.6797], ["O", 0.1867, 0.9914, 0.9151], ["O", 0.6673, 0.8531, 0.6508], ["O", 0.862, 0.1234, 0.8031], ["O", 0.2991, 0.4644, 0.7065], ["O", 0.9056, 0.8964, 0.9117], ["Ti", 0.0687, 0.0078, 0.7365], ["O", 0.8045, 0.3308, 0.9047], ["Ti", 0.4806, 0.8599, 0.8805], ["O", 0.1335, 0.932, 0.7685], ["O", 0.8497, 0.1631, 0.9624], ["O", 0.9873, 0.8714, 0.7089], ["Ti", 0.009, 0.8218, 0.9371], ["O", 0.2788, 0.1758, 0.7442], ["Ti", 0.5783, 0.632, 0.8884], ["Ti", 0.2584, 0.3403, 0.7385], ["O", 0.9751, 0.1575, 0.9141], ["Ti", 0.3676, 0.0444, 0.9368], ["O", 0.0349, 0.7156, 0.9082], ["O", 0.0884, 0.7203, 0.8143], ["O", 0.8275, 0.6722, 0.6511], ["Ti", 0.1826, 0.8518, 0.8869], ["O", 0.4162, 0.4769, 0.7605], ["Ti", 0.4831, 0.1853, 0.6755], ["O", 0.6699, 0.5457, 0.912], ["O", 0.7636, 0.96, 0.704], ["O", 0.3479, 0.1744, 0.9635], ["Ti", 0.3295, 0.0797, 0.7748], ["Ti", 0.6458, 0.2312, 0.8841], ["O", 0.4294, 0.0209, 0.7495], ["O", 0.6653, 0.3613, 0.749], ["O", 0.6109, 0.0503, 0.8861], ["Ti", 0.0823, 0.9038, 0.8162], ["O", 0.7471, 0.2563, 0.8446], ["Ti", 0.0293, 0.0698, 0.8835], ["Sc", 0.7088, 0.8211, 0.7407], ["O", 0.8408, 0.5521, 0.7007], ["O", 0.1637, 0.1097, 0.8133], ["Ti", 0.6172, 0.2983, 0.817], ["O", 0.9887, 0.9957, 0.6494], ["Ti", 0.5517, 0.3986, 0.9344], ["Ti", 0.0274, 0.6694, 0.6775], ["O", 0.6965, 0.8642, 0.9628], ["Ti", 0.3186, 0.2347, 0.835], ["O", 0.2187, 0.2314, 0.8728], ["Ti", 0.7136, 0.6596, 0.8139], ["Ti", 0.8557, 0.9961, 0.9401], ["Ti", 0.6608, 0.0118, 0.6785], ["O", 0.5002, 0.2165, 0.9139], ["Ti", 0.3411, 0.8866, 0.7139], ["O", 0.5231, 0.3522, 0.6971], ["O", 0.3334, 0.0279, 0.6951], ["O", 0.5017, 0.5106, 0.6501], ["O", 0.1723, 0.8619, 0.9636], ["O", 0.6224, 0.1548, 0.7905], ["O", 0.3524, 0.1829, 0.6488], ["O", 0.5442, 0.6597, 0.8046], ["O", 0.1639, 0.7173, 0.7058], ["O", 0.5366, 0.9053, 0.8341], ["Sc", 0.3233, 0.807, 0.8198], ["O", 0.4074, 0.4559, 0.9092], ["O", 0.1022, 0.9296, 0.8591], ["O", 0.658, 0.3687, 0.9634], ["O", 0.677, 0.6533, 0.8545], ["O", 0.3631, 0.8994, 0.9091], ["O", 0.8905, 0.8263, 0.8134], ["O", 0.1832, 0.3468, 0.6498], ["O", 0.9619, 0.5839, 0.7578], ["O", 0.5114, 0.0281, 0.6507], ["O", 0.9934, 0.4822, 0.963], ["O", 0.3412, 0.6533, 0.9629], ["O", 0.5092, 0.2606, 0.8525], ["O", 0.4825, 0.8646, 0.7006], ["Ti", 0.3306, 0.5004, 0.6678], ["Ti", 0.9214, 0.2631, 0.8366], ["O", 0.5987, 0.8045, 0.9009], ["O", 0.1455, 0.3482, 0.7713], ["O", 0.4029, 0.6192, 0.8687], ["O", 0.9289, 0.1006, 0.8571], ["O", 0.8024, 0.145, 0.6516], ["Ti", 0.9612, 0.1854, 0.7625], ["Sc", 0.8408, 0.8577, 0.6763], ["Sc", 0.9605, 0.3413, 0.9311], ["O", 0.33, 0.6549, 0.6502], ["O", 0.1367, 0.8146, 0.6503], ["O", 0.174, 0.4649, 0.9121], ["O", 0.9957, 0.9945, 0.9646], ["O", 0.9596, 0.3987, 0.8058], ["O", 0.4838, 0.0123, 0.963], ["Ti", 0.6597, 0.0087, 0.8022], ["O", 0.0052, 0.524, 0.652], ["O", 0.7208, 0.4897, 0.8114], ["O", 0.6306, 0.1537, 0.7024], ["O", 0.0651, 0.1862, 0.7267], ["Ti", 0.2511, 0.4356, 0.8754], ["Ti", 0.6449, 0.187, 0.7435], ["Ti", 0.7952, 0.5554, 0.742], ["O", 0.0835, 0.3952, 0.8567], ["O", 0.3129, 0.9801, 0.8108], ["O", 0.8694, 0.6971, 0.9634], ["O", 0.2629, 0.6317, 0.7914]]}, "structure_after_r2scan": {"lattice_angstrom": [[9.228, 5.328, 0.0], [-9.228, 5.328, 0.0], [0.0, 0.0, 44.66]], "sites_fractional": [["Si", 0.9988, 0.5011, 0.6152], ["Si", 0.1611, 0.8295, 0.614], ["Si", 0.9969, 0.9978, 0.6137], ["Si", 0.1652, 0.3306, 0.6129], ["Si", 0.3309, 0.6637, 0.6137], ["Si", 0.3327, 0.1659, 0.6129], ["Si", 0.4992, 0.4983, 0.6124], ["Si", 0.6653, 0.8349, 0.6134], ["Si", 0.4992, 0.0022, 0.6138], ["Si", 0.6645, 0.3333, 0.6137], ["Si", 0.8321, 0.6653, 0.6135], ["Si", 0.827, 0.1606, 0.6153], ["C", 0.1654, 0.665, 0.6], ["C", 0.3299, 0.997, 0.6001], ["C", 0.165, 0.1646, 0.5998], ["C", 0.3325, 0.4986, 0.599], ["C", 0.4973, 0.8331, 0.6004], ["C", 0.499, 0.333, 0.5989], ["C", 0.6656, 0.6668, 0.6], ["C", 0.8315, 0.9996, 0.5991], ["C", 0.6656, 0.1676, 0.5997], ["C", 0.8323, 0.4992, 0.6001], ["C", 0.9973, 0.8313, 0.5993], ["C", 0.9964, 0.3313, 0.6018], ["Si", 0.1663, 0.6663, 0.5576], ["Si", 0.3325, 0.999, 0.5576], ["Si", 0.1663, 0.1661, 0.5574], ["Si", 0.3333, 0.4997, 0.557], ["Si", 0.4994, 0.8334, 0.5576], ["Si", 0.4999, 0.3332, 0.557], ["Si", 0.6668, 0.6669, 0.5574], ["Si", 0.8329, 0.0001, 0.5574], ["Si", 0.6668, 0.167, 0.5575], ["Si", 0.8333, 0.4998, 0.5576], ["Si", 0.9993, 0.8327, 0.5573], ["Si", 0.9987, 0.3327, 0.5582], ["C", 0.1667, 0.5, 0.5433], ["C", 0.3333, 0.8333, 0.5433], ["C", 0.1667, 1.0, 0.5433], ["C", 0.3333, 0.3333, 0.5433], ["C", 0.5, 0.6667, 0.5433], ["C", 0.5, 0.1667, 0.5433], ["C", 0.6667, 0.5, 0.5433], ["C", 0.8333, 0.8333, 0.5433], ["C", 0.6667, 1.0, 0.5433], ["C", 0.8333, 0.3333, 0.5433], ["C", 0.0, 0.6667, 0.5433], ["C", 0.0, 0.1667, 0.5433], ["Si", 0.1667, 0.5, 0.5009], ["Si", 0.3333, 0.8333, 0.5009], ["Si", 0.1667, 1.0, 0.5009], ["Si", 0.3333, 0.3333, 0.5009], ["Si", 0.5, 0.6667, 0.5009], ["Si", 0.5, 0.1667, 0.5009], ["Si", 0.6667, 0.5, 0.5009], ["Si", 0.8333, 0.8333, 0.5009], ["Si", 0.6667, 1.0, 0.5009], ["Si", 0.8333, 0.3333, 0.5009], ["Si", 0.0, 0.6667, 0.5009], ["Si", 0.0, 0.1667, 0.5009], ["C", 0.1667, 0.6667, 0.4867], ["C", 0.3333, 0.0, 0.4867], ["C", 0.1667, 0.1667, 0.4867], ["C", 0.3333, 0.5, 0.4867], ["C", 0.5, 0.8333, 0.4867], ["C", 0.5, 0.3333, 0.4867], ["C", 0.6667, 0.6667, 0.4867], ["C", 0.8333, 0.0, 0.4867], ["C", 0.6667, 0.1667, 0.4867], ["C", 0.8333, 0.5, 0.4867], ["C", 0.0, 0.8333, 0.4867], ["C", 0.0, 0.3333, 0.4867], ["Si", 0.1667, 0.6667, 0.4445], ["Si", 0.3333, 0.0, 0.4445], ["Si", 0.1667, 0.1667, 0.4445], ["Si", 0.3333, 0.5, 0.4445], ["Si", 0.5, 0.8333, 0.4445], ["Si", 0.5, 0.3333, 0.4445], ["Si", 0.6667, 0.6667, 0.4445], ["Si", 0.8333, 0.0, 0.4445], ["Si", 0.6667, 0.1667, 0.4445], ["Si", 0.8333, 0.5, 0.4445], ["Si", 0.0, 0.8333, 0.4445], ["Si", 0.0, 0.3333, 0.4445], ["C", 1.0, 0.5, 0.4305], ["C", 0.1667, 0.8333, 0.4305], ["C", 0.0, 0.0, 0.4305], ["C", 0.1667, 0.3333, 0.4305], ["C", 0.3333, 0.6667, 0.4305], ["C", 0.3333, 0.1667, 0.4305], ["C", 0.5, 0.5, 0.4305], ["C", 0.6667, 0.8333, 0.4305], ["C", 0.5, 1.0, 0.4305], ["C", 0.6667, 0.3333, 0.4305], ["C", 0.8333, 0.6667, 0.4305], ["C", 0.8333, 0.1667, 0.4305], ["Si", 1.0, 0.5, 0.3881], ["Si", 0.1667, 0.8333, 0.3881], ["Si", 0.0, 0.0, 0.3881], ["Si", 0.1667, 0.3333, 0.3881], ["Si", 0.3333, 0.6667, 0.3881], ["Si", 0.3333, 0.1667, 0.3881], ["Si", 0.5, 0.5, 0.3881], ["Si", 0.6667, 0.8333, 0.3881], ["Si", 0.5, 1.0, 0.3881], ["Si", 0.6667, 0.3333, 0.3881], ["Si", 0.8333, 0.6667, 0.3881], ["Si", 0.8333, 0.1667, 0.3881], ["C", 0.1667, 0.6667, 0.374], ["C", 0.3333, 0.0, 0.374], ["C", 0.1667, 0.1667, 0.374], ["C", 0.3333, 0.5, 0.374], ["C", 0.5, 0.8333, 0.374], ["C", 0.5, 0.3333, 0.374], ["C", 0.6667, 0.6667, 0.374], ["C", 0.8333, 0.0, 0.374], ["C", 0.6667, 0.1667, 0.374], ["C", 0.8333, 0.5, 0.374], ["C", 0.0, 0.8333, 0.374], ["C", 0.0, 0.3333, 0.374], ["H", 0.1667, 0.6667, 0.35], ["H", 0.3333, 0.0, 0.35], ["H", 0.1667, 0.1667, 0.35], ["H", 0.3333, 0.5, 0.35], ["H", 0.5, 0.8333, 0.35], ["H", 0.5, 0.3333, 0.35], ["H", 0.6667, 0.6667, 0.35], ["H", 0.8333, 0.0, 0.35], ["H", 0.6667, 0.1667, 0.35], ["H", 0.8333, 0.5, 0.35], ["H", 0.0, 0.8333, 0.35], ["H", 0.0, 0.3333, 0.35], ["Si", 0.9994, 0.497, 0.9986], ["Si", 0.1691, 0.8367, 0.0001], ["Si", 0.0014, 0.9988, 0.0021], ["Si", 0.1668, 0.3338, 0.0015], ["Si", 0.3356, 0.6659, 0.9994], ["Si", 0.337, 0.1683, 0.9995], ["Si", 0.499, 0.498, 0.0007], ["Si", 0.6705, 0.8367, 0.9992], ["Si", 0.4981, 0.0006, 0.9993], ["Si", 0.6673, 0.3381, 0.9995], ["Si", 0.8387, 0.6687, 0.9997], ["Si", 0.8369, 0.1663, 0.9994], ["C", 0.1679, 0.6671, 0.0124], ["C", 0.3344, 0.0016, 0.0145], ["C", 0.1691, 0.1672, 0.0136], ["C", 0.3342, 0.5003, 0.0148], ["C", 0.502, 0.8346, 0.0128], ["C", 0.5005, 0.3337, 0.0147], ["C", 0.6683, 0.6674, 0.0125], ["C", 0.835, 0.0007, 0.0147], ["C", 0.6687, 0.1683, 0.012], ["C", 0.8355, 0.5011, 0.0137], ["C", 0.0025, 0.8338, 0.015], ["C", 0.0002, 0.3325, 0.0144], ["Si", 0.1667, 0.6666, 0.0556], ["Si", 0.3334, 0.0003, 0.0564], ["Si", 0.1674, 0.1667, 0.0564], ["Si", 0.3334, 0.5001, 0.0567], ["Si", 0.5002, 0.8335, 0.0558], ["Si", 0.4999, 0.3331, 0.0565], ["Si", 0.667, 0.6667, 0.0558], ["Si", 0.8333, 0.0002, 0.0566], ["Si", 0.6671, 0.1671, 0.0556], ["Si", 0.8337, 0.5002, 0.056], ["Si", 0.0004, 0.8331, 0.0568], ["Si", 0.9996, 0.333, 0.0564], ["C", 0.1667, 0.5, 0.0704], ["C", 0.3333, 0.8333, 0.0704], ["C", 0.1667, 1.0, 0.0704], ["C", 0.3333, 0.3333, 0.0704], ["C", 0.5, 0.6667, 0.0704], ["C", 0.5, 0.1667, 0.0704], ["C", 0.6667, 0.5, 0.0704], ["C", 0.8333, 0.8333, 0.0704], ["C", 0.6667, 1.0, 0.0704], ["C", 0.8333, 0.3333, 0.0704], ["C", 0.0, 0.6667, 0.0704], ["C", 0.0, 0.1667, 0.0704], ["Si", 0.1667, 0.5, 0.1128], ["Si", 0.3333, 0.8333, 0.1128], ["Si", 0.1667, 1.0, 0.1128], ["Si", 0.3333, 0.3333, 0.1128], ["Si", 0.5, 0.6667, 0.1128], ["Si", 0.5, 0.1667, 0.1128], ["Si", 0.6667, 0.5, 0.1128], ["Si", 0.8333, 0.8333, 0.1128], ["Si", 0.6667, 1.0, 0.1128], ["Si", 0.8333, 0.3333, 0.1128], ["Si", 0.0, 0.6667, 0.1128], ["Si", 0.0, 0.1667, 0.1128], ["C", 0.1667, 0.6667, 0.1269], ["C", 0.3333, 0.0, 0.1269], ["C", 0.1667, 0.1667, 0.1269], ["C", 0.3333, 0.5, 0.1269], ["C", 0.5, 0.8333, 0.1269], ["C", 0.5, 0.3333, 0.1269], ["C", 0.6667, 0.6667, 0.1269], ["C", 0.8333, 0.0, 0.1269], ["C", 0.6667, 0.1667, 0.1269], ["C", 0.8333, 0.5, 0.1269], ["C", 0.0, 0.8333, 0.1269], ["C", 0.0, 0.3333, 0.1269], ["Si", 0.1667, 0.6667, 0.1691], ["Si", 0.3333, 0.0, 0.1691], ["Si", 0.1667, 0.1667, 0.1691], ["Si", 0.3333, 0.5, 0.1691], ["Si", 0.5, 0.8333, 0.1691], ["Si", 0.5, 0.3333, 0.1691], ["Si", 0.6667, 0.6667, 0.1691], ["Si", 0.8333, 0.0, 0.1691], ["Si", 0.6667, 0.1667, 0.1691], ["Si", 0.8333, 0.5, 0.1691], ["Si", 0.0, 0.8333, 0.1691], ["Si", 0.0, 0.3333, 0.1691], ["C", 1.0, 0.5, 0.1831], ["C", 0.1667, 0.8333, 0.1831], ["C", 0.0, 0.0, 0.1831], ["C", 0.1667, 0.3333, 0.1831], ["C", 0.3333, 0.6667, 0.1831], ["C", 0.3333, 0.1667, 0.1831], ["C", 0.5, 0.5, 0.1831], ["C", 0.6667, 0.8333, 0.1831], ["C", 0.5, 1.0, 0.1831], ["C", 0.6667, 0.3333, 0.1831], ["C", 0.8333, 0.6667, 0.1831], ["C", 0.8333, 0.1667, 0.1831], ["Si", 1.0, 0.5, 0.2255], ["Si", 0.1667, 0.8333, 0.2255], ["Si", 0.0, 0.0, 0.2255], ["Si", 0.1667, 0.3333, 0.2255], ["Si", 0.3333, 0.6667, 0.2255], ["Si", 0.3333, 0.1667, 0.2255], ["Si", 0.5, 0.5, 0.2255], ["Si", 0.6667, 0.8333, 0.2255], ["Si", 0.5, 1.0, 0.2255], ["Si", 0.6667, 0.3333, 0.2255], ["Si", 0.8333, 0.6667, 0.2255], ["Si", 0.8333, 0.1667, 0.2255], ["C", 0.1667, 0.6667, 0.2396], ["C", 0.3333, 0.0, 0.2396], ["C", 0.1667, 0.1667, 0.2396], ["C", 0.3333, 0.5, 0.2396], ["C", 0.5, 0.8333, 0.2396], ["C", 0.5, 0.3333, 0.2396], ["C", 0.6667, 0.6667, 0.2396], ["C", 0.8333, 0.0, 0.2396], ["C", 0.6667, 0.1667, 0.2396], ["C", 0.8333, 0.5, 0.2396], ["C", 0.0, 0.8333, 0.2396], ["C", 0.0, 0.3333, 0.2396], ["H", 0.1667, 0.6667, 0.2636], ["H", 0.3333, 0.0, 0.2636], ["H", 0.1667, 0.1667, 0.2636], ["H", 0.3333, 0.5, 0.2636], ["H", 0.5, 0.8333, 0.2636], ["H", 0.5, 0.3333, 0.2636], ["H", 0.6667, 0.6667, 0.2636], ["H", 0.8333, 0.0, 0.2636], ["H", 0.6667, 0.1667, 0.2636], ["H", 0.8333, 0.5, 0.2636], ["H", 0.0, 0.8333, 0.2636], ["H", 0.0, 0.3333, 0.2636], ["O", 0.6649, 0.6476, 0.7008], ["O", 0.7489, 0.623, 0.7609], ["Ti", 0.0637, 0.512, 0.789], ["O", 0.4794, 0.4815, 0.9637], ["O", 0.2878, 0.7382, 0.8661], ["Ti", 0.3123, 0.4873, 0.9424], ["O", 0.1693, 0.3409, 0.9642], ["Ti", 0.3657, 0.4681, 0.7911], ["O", 0.3177, 0.3338, 0.8211], ["O", 0.8316, 0.1723, 0.7468], ["O", 0.6178, 0.8529, 0.7699], ["O", 0.9094, 0.9326, 0.7573], ["O", 0.4417, 0.1932, 0.7986], ["O", 0.6517, 0.3374, 0.6505], ["Ti", 0.6575, 0.4958, 0.68], ["O", 0.172, 0.9649, 0.913], ["O", 0.6682, 0.8427, 0.6502], ["O", 0.862, 0.0674, 0.8029], ["O", 0.2904, 0.43, 0.7066], ["O", 0.8946, 0.8774, 0.913], ["Ti", 0.07, 0.9578, 0.7353], ["O", 0.8079, 0.3136, 0.9049], ["Ti", 0.4894, 0.8464, 0.8811], ["O", 0.1295, 0.8708, 0.7661], ["O", 0.8537, 0.1582, 0.9623], ["O", 0.9874, 0.8316, 0.7052], ["Ti", 0.0038, 0.8032, 0.9363], ["O", 0.2727, 0.1229, 0.7449], ["Ti", 0.5594, 0.5766, 0.8846], ["Ti", 0.2557, 0.2926, 0.7355], ["O", 0.9864, 0.1479, 0.9136], ["Ti", 0.3568, 0.0239, 0.9371], ["O", 0.0291, 0.6892, 0.9097], ["O", 0.0886, 0.6539, 0.815], ["O", 0.8261, 0.6605, 0.6512], ["Ti", 0.1827, 0.8156, 0.8873], ["O", 0.4184, 0.419, 0.7577], ["Ti", 0.4804, 0.1657, 0.6749], ["O", 0.6526, 0.5035, 0.9099], ["O", 0.7608, 0.9374, 0.7043], ["O", 0.3487, 0.1713, 0.9625], ["Ti", 0.3235, 0.024, 0.7744], ["Ti", 0.649, 0.2022, 0.8859], ["O", 0.4338, 0.9796, 0.7487], ["O", 0.6669, 0.3132, 0.7505], ["O", 0.631, 0.0267, 0.8918], ["Ti", 0.0863, 0.8391, 0.814], ["O", 0.7464, 0.2096, 0.8463], ["Ti", 0.0261, 0.0409, 0.8865], ["Sc", 0.7105, 0.7773, 0.7394], ["O", 0.8322, 0.5275, 0.7018], ["O", 0.1705, 0.0458, 0.8098], ["Ti", 0.6181, 0.2431, 0.8175], ["O", 0.9869, 0.9875, 0.6495], ["Ti", 0.5367, 0.3672, 0.9354], ["Ti", 0.0265, 0.6672, 0.6773], ["O", 0.6945, 0.8598, 0.9625], ["Ti", 0.3142, 0.1759, 0.8336], ["O", 0.2152, 0.1872, 0.8714], ["Ti", 0.7135, 0.6058, 0.8124], ["Ti", 0.856, 0.99, 0.9415], ["Ti", 0.6642, 0.993, 0.6776], ["O", 0.4975, 0.1913, 0.9145], ["Ti", 0.3432, 0.8619, 0.7118], ["O", 0.5216, 0.3332, 0.698], ["O", 0.335, 0.0101, 0.6957], ["O", 0.4972, 0.4975, 0.6503], ["O", 0.172, 0.8572, 0.9632], ["O", 0.6293, 0.1035, 0.7915], ["O", 0.3512, 0.1705, 0.6493], ["O", 0.5455, 0.6057, 0.8024], ["O", 0.1628, 0.6983, 0.7049], ["O", 0.5387, 0.8639, 0.8373], ["Sc", 0.3213, 0.7406, 0.8224], ["O", 0.3884, 0.4114, 0.9114], ["O", 0.1199, 0.8793, 0.8558], ["O", 0.6562, 0.3558, 0.9634], ["O", 0.6748, 0.6101, 0.8529], ["O", 0.3669, 0.8972, 0.9078], ["O", 0.8945, 0.7658, 0.8122], ["O", 0.1827, 0.3387, 0.6497], ["O", 0.9712, 0.5305, 0.7572], ["O", 0.5114, 0.02, 0.6505], ["O", 0.9922, 0.4769, 0.9628], ["O", 0.3423, 0.6487, 0.9628], ["O", 0.507, 0.2086, 0.8526], ["O", 0.4807, 0.8396, 0.6969], ["Ti", 0.3284, 0.4882, 0.6683], ["Ti", 0.9173, 0.211, 0.837], ["O", 0.5554, 0.738, 0.8989], ["O", 0.1456, 0.3042, 0.768], ["O", 0.3874, 0.5275, 0.8618], ["O", 0.9198, 0.0474, 0.8577], ["O", 0.8021, 0.134, 0.6516], ["Ti", 0.9619, 0.1357, 0.7617], ["Sc", 0.8398, 0.8431, 0.6751], ["Sc", 0.9701, 0.3377, 0.932], ["O", 0.3273, 0.6426, 0.6505], ["O", 0.1388, 0.8097, 0.6505], ["O", 0.1794, 0.4587, 0.912], ["O", 0.9954, 0.9884, 0.9648], ["O", 0.9566, 0.3392, 0.805], ["O", 0.4767, 0.9993, 0.963], ["Ti", 0.6617, 0.9559, 0.8026], ["O", 0.0007, 0.5199, 0.6519], ["O", 0.718, 0.4356, 0.8111], ["O", 0.6315, 0.1298, 0.7025], ["O", 0.0641, 0.1342, 0.7251], ["Ti", 0.2368, 0.3799, 0.8791], ["Ti", 0.6453, 0.1407, 0.7432], ["Ti", 0.8014, 0.5049, 0.7427], ["O", 0.0729, 0.3409, 0.8578], ["O", 0.3118, 0.9067, 0.8078], ["O", 0.8653, 0.6861, 0.9634], ["O", 0.2675, 0.5784, 0.7913]]}, "definitions": "The barrier for holes is the channel's valence edge less the insulator's, and that for electrons is the insulator's conduction edge less the channel's. By our own rule, the glass's valence edge passes over one filled level for every 20 anions, which in oxides usually puts it 0.2 to 0.7 eV under the highest, and with nitrogen can put it further. Its conduction edge passes over up to as many empty levels that are spread over fewer than ten atoms.", "run_times": ["r²SCAN and HSE06 on the channel's crystal (8 atoms): 8 s on 16 vCPUs (Intel Xeon).", "melt, quench and vibrations of the glass with PET-MAD, 6 runs (106 atoms): 1,578 to 1,669 s each on 4 vCPUs (AMD EPYC).", "r²SCAN relaxation of the glass in the DFT code, 6 runs (106 atoms): 140 to 824 s each on 16 vCPUs (AMD EPYC, Intel Xeon).", "levels of the glass in the DFT code, once with HSE06 and twice with dielectric-dependent PBE0, 6 runs (106 atoms): 296 to 1,146 s each on 16 vCPUs (AMD EPYC, Intel Xeon).", "melt and quench of the insulator on the channel with PET-MAD, 10 runs (283 atoms): 790 to 1,764 s each on 16 vCPUs (AMD EPYC, Intel Xeon).", "r²SCAN relaxation of the stack in the DFT code, 10 runs (379 atoms): 223 to 620 s each on 16 vCPUs (AMD EPYC, Intel Xeon)."]}